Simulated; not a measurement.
{"formula": "PtS2", "space_group": "P-3m1", "property": "the gap's shift by zero-point motion and by warming, and its slope", "method": {"name": "the gap with temperature, starting from the crystal as relaxed in r²SCAN+rVV10", "program": "VASP 6.6.1; our DFT code; the learned potential PET-OMAD", "settings": {"functional": "r2SCAN"}, "run_in": "r²SCAN", "in_general": "Second-order perturbation theory (Allen, Heine and Cardona, non-adiabatic) shifts the ground state's band edges by PBEsol's or r²SCAN's harmonic phonons, corrected for long polar waves. Thermal expansion comes from a learned potential, which relaxes the crystal itself, and its effect from the ground state's method. Anharmonicity, spin–orbit coupling and excitons are omitted. PBE's zero-point shifts mostly lie within 25% of measured ones (Miglio and others, 2020), and slopes are usually too gentle. A run that names no functional takes r²SCAN where the tool allows that for the crystal, and otherwise PBEsol. In our tests on 15 crystals, r²SCAN's zero-point shifts were 40% over measured ones at the median. PBEsol's shifts are ABINIT's or Quantum ESPRESSO 7.5's, with our own pseudopotentials. r²SCAN's are VASP's, from displaced supercells. Our scripts join the sums and work out α, the expansion, supercells' force constants and, outside ABINIT, the longest waves."}, "structure": {"cell": {"a": 3.552, "c": 5.127}, "sites": [["Pt", "1a", 0, 0, 0], ["S", "2d", "1/3", "2/3", 0.2391]], "relaxed_in": "r²SCAN+rVV10", "starting_structure": "a measured one from the Crystallography Open Database"}, "values": {"zero-point_shift_of_the_gap_with_r²SCAN's_phonons_in_meV": null, "shift_of_the_gap_at_300_K_from_the_static_crystal's_with_r²SCAN's_phonons_in_meV": null, "change_of_the_gap_with_temperature_near_300_K_with_r²SCAN's_phonons_in_meV/K": null, "change_of_the_gap_with_temperature_near_300_K_at_a_fixed_lattice_with_r²SCAN's_phonons_in_meV/K": -0.31, "zero-point_shift_of_the_gap_at_a_fixed_lattice_with_r²SCAN's_phonons_in_meV": -50, "shift_of_the_gap_at_300_K_at_a_fixed_lattice_with_r²SCAN's_phonons_in_meV": -114, "band_gap_at_300_K_with_r²SCAN's_phonons_in_eV": null, "Fröhlich_coupling_α_of_the_more_strongly_coupled_carrier_with_r²SCAN's_phonons": 0.1}, "notes_on_the_results": {"notes": ["The gap with temperature, by the non-adiabatic theory of Allen, Heine and Cardona in VASP, with r²SCAN's electrons and harmonic phonons in the ground state's own cell. Between the ground state's band edges this calculation has a gap of 0.80 eV.", "At a fixed lattice, zero-point motion moves the valence edge (at a point near k = (0, 0.17, 0.17)) by +17 meV and the conduction edge (at a point near k = (0, 0.28, 0.29)) by −33, and so the gap by −50. At 300 K these are +48, −66 and −114 meV.", "For comparison, the long-range field of polar phonons alone would bind a hole by 3 meV (α = 0.068, with ⟨√m⟩² = 0.61 electron masses), and an electron by 2 meV (α = 0.051, with ⟨√m⟩² = 0.34 electron masses). That is Fröhlich's αħω, with ε∞ = 14.9, ε₀ = 16.2 and a mean polar phonon of 40 meV. The Born charges and ε∞ are by perturbation theory in our DFT code, with r²SCAN.", "The phonons' mean energy is 31 meV. The atoms' root mean square displacements along one axis at 0 and 300 K are, in pm: S 4.6 and 8.8; Pt 2.9 and 7.9.", "The thermal expansion is by the quasi-harmonic approximation to first order, in the learned potential PET-OMAD, on a structure that the potential relaxed and DFT didn't. Put on the ground state's own cell, it changes the volume by +0.10% at 0 K and +0.06% at 300 K, by which temperature it has changed a by +0.39% and c by −0.72%. In r²SCAN+rVV10 that moves the gap by −18 and −43 meV, with a slope of −0.119 meV/K near 300 K. That expansion may be far off, as the learned potential that gives it has no dispersion, which layers, chains and molecules need.", "At a fixed lattice, the gap changes by −0.310 meV/K near 300 K. With the expansion's −18 and −43 meV, its shifts at 0 and 300 K would be −68 and −157 meV, with a slope of −0.429 meV/K, but those totals count as no value.", "The phonons were calculated in one supercell, of 54 atoms and with one wave vector for its electrons, and interpolated to a mesh of 36×36×22, with a correction for longer polar waves. Halving that mesh moves the shifts at 0 and 300 K by 1 and 1 meV, and the slope by 0.00 meV/K. Spin–orbit coupling is left out, which with Pt can change an edge and its shift."]}, "run_times": {"this_calculation": ["Our DFT code, r²SCAN single point (3 atoms, 450 k-points): 3 s on 4 vCPUs (Intel Xeon).", "Our DFT code, r²SCAN DFPT permittivity and Born charges with their ground state (3 atoms, 450 k-points, 576-point k-mesh for the field's response in a reduced basis): 3.8 min on 4 vCPUs (Intel Xeon).", "The learned potential PET-OMAD, relaxation, and quasi-harmonic phonons in supercells (3-atom unit cell): 36 s on 4 vCPUs (AMD EPYC).", "Our DFT code, r²SCAN+rVV10 single point, 4 runs (3 atoms, 864 k-points): 11 s each on 4 vCPUs (Intel Xeon), summing to 44 s.", "Our DFT code, r²SCAN+rVV10 single point with band energies, 9 runs (3 atoms, 450 k-points): from 4 s (bands at 1 k-point) to 9 s (bands at 64 k-points) on 4 vCPUs (Intel Xeon), summing to 58 s."]}}